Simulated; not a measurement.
{"formula": "YNiO3", "space_group": "Pnma", "property": "orbital make-up of the electronic states", "method": {"name": "r²SCAN+U (U = 2.4 eV on Ni), with Löwdin's projections of the states", "program": "our DFT code", "known_error": "In our tests on eleven compounds of Cr to Ni, VASP's U, which acts on other orbitals than our DFT code's, gave the d states 1 to 9 points more of the valence edge, in one made the lowest empty state another band's, and moved the d states' centre up by up to 0.4 eV and the anion's p down by up to 0.6 in the five where those were compared, while another choice of orbitals often changes a share by 10 to 60% of itself."}, "notes": ["Our DFT code projects the states on free atoms' orbitals, made orthogonal by Löwdin's method, and our own script averages over energy, so counts and shares are approximate.", "A shell's centre is the mean energy of the middle 80% of its filled states, over all its element's atoms, and its marks are the means around their 10% and 90% points. Its count includes its share of the bonds, so a formally empty shell has one too.", "What a shell has below the lowest energy that is counted, as in the 2s bands of N, O and F, is left out, so its count can be short.", "Energies are from the Fermi level, and states are counted down to −12 eV. A shell may have gaps between its marks, so its centre is a mean and needn't be a level. Weight in a distant band can pull a mark far out, and the centre too.", "The U lowers the filled states of the shell that it acts on and raises the empty ones, so these figures depend on its size.", "Densities of states are of both spins, and are converged to about 5%, except beside narrow peaks and in dips. Those at the Fermi level are averaged over about 0.1 eV, so beside a steep edge they take in its tail.", "The rest of the states lies in shells that aren't named, such as most elements' outer s, or in no orbital, as between the atoms. Most metals' empty p shells aren't projected on, so their neighbours' counts and shares take in part of that weight.", "The d shell of Y is wide enough to take in part of the neighbours' states, so its weight in the filled states and at the Fermi level can be too high.", "The remaining notes are on the crystal's structure and ground state.", "r²SCAN+U can choose the wrong magnetic order, or give one to a crystal that really has none."], "caution": "The crystal's structure or ground state is in some doubt; see the notes after the results.", "structure": {"cell": {"a": 5.541, "b": 7.398, "c": 5.18}, "sites": [["Y", "4c", 0.0748, 0.25, 0.4805], ["Ni", "4a", 0, 0, 0], ["O", "4c", 0.4717, 0.25, 0.6], ["O", "8d", 0.1946, 0.5501, 0.697]], "relaxed_in": "r²SCAN+U (U = 2.4 eV on Ni)", "starting_structure": "a calculated one from the Materials Project"}, "values": {"filled_shells": {"Y 4d": {"electrons_per_atom": 1.1, "centre_eV": -3.52, "lower_mark_eV": -5.8, "upper_mark_eV": -1.6}, "Ni 3d": {"electrons_per_atom": 8.1, "centre_eV": -3.77, "lower_mark_eV": -5.8, "upper_mark_eV": -1.4}, "O 2p": {"electrons_per_atom": 5.0, "centre_eV": -3.02, "lower_mark_eV": -5.6, "upper_mark_eV": -1.1}}, "states_at_the_fermi_level_per_eV_per_atom": 0.12, "mean_states_per_eV_per_atom_in_ranges_from_the_fermi_level": {"−1.5 to 0 eV": 0.53, "−0.3 to 0 eV": 0.12, "0 to 0.3 eV": 0.15, "0 to 1.5 eV": 0.13}, "shares_at_the_fermi_level_percent": {"O 2p": 64, "Ni 3d": 29, "Y 4d": 2, "the rest": 5}, "states_at_the_fermi_level_per_eV_per_atom_of_its_element": {"Y 4d": 0.013, "Ni 3d": 0.18, "O 2p": 0.13}}, "ground_state": {"method": "r²SCAN+U", "program": "our DFT code", "energy_above_hull_meV_per_atom": 0, "magnetic_order": "ferromagnetic"}, "notes_on_the_results": {"notes": ["Within 1.5 eV of the Fermi level the density of states, per eV and atom and averaged over about 0.1 eV, is highest (1.22) at the lower end of that range. Within 1.5 eV of the Fermi level it is lowest (0.086) at the upper end of that range.", "The remaining notes are on the crystal's structure and ground state.", "The electrons with a U may settle in several states, and this is the lowest that a search found in this cell.", "The crystal comes out as a metal with its U, which suits insulators: a U favours moments, and an order of charges or orbitals that would open a gap can be missed."]}, "run_times": {"this_property": ["Our DFT code, r²SCAN+U single point with density of states (20 atoms, 245 k-points, 1,404-point k-mesh for the density of states, spin-polarised): 88 s on 16 vCPUs (AMD EPYC)."]}}